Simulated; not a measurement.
{"formula": "Cu2ZnGeSe4", "space_group": "I-4", "property": "the gap in a hybrid whose share of exact exchange follows the crystal's screening", "method": {"name": "a dielectric-dependent hybrid, starting from the crystal as relaxed in r²SCAN", "program": "dft", "run_in": "DD-r²SCANH with spin–orbit coupling", "in_general": "DD-r²SCANH is r²SCAN with a share 1/ε∞ of exact exchange at every range. Elements beyond Ni bring spin–orbit coupling, except beside some lanthanides. Zero-point motion, narrowing wide gaps by up to 1 eV, is omitted. Allowing for both, over 39 solids (Riemelmoser et al., 2026, Nat. Commun. 17, 8323) its mean error was 0.1 eV for gaps under 4.5 eV and 0.4 above. HSE06 rivals it only below 2 eV. The DFT code gives the permittivity and the levels, and our own scripts find the band edges among them.", "caveats": ["This hybrid has no fitted number, but its authors chose r²SCAN as its base by agreement with measured band gaps, and this crystal may have been among those compared."]}, "notes": ["The DFT code calculated the crystal as relaxed in r²SCAN, with no atom moved, in the dielectric-dependent hybrid DD-r²SCANH, which here is r²SCAN with 8.5% exact exchange at every range."], "values": {"band_gap_by_DD-r²SCANH_in_eV": 0.77, "excess_of_the_least_direct_gap_over_the_band_gap_by_DD-r²SCANH_in_eV": 0, "electronic_permittivity_by_r²SCAN": 11.82}, "structure": {"cell": {"a": 5.599, "c": 11.109}, "sites": [["Cu", "2a", 0, 0, 0], ["Cu", "2c", 0, 0.5, 0.25], ["Zn", "2b", 0, 0, 0.5], ["Ge", "2d", 0, 0.5, 0.75], ["Se", "8g", 0.2462, 0.2452, 0.1256]], "relaxed_in": "r²SCAN", "starting_structure": "a calculated one from the Open Quantum Materials Database"}, "notes_on_the_results": {"notes": ["That share is the inverse of the electronic permittivity, which by perturbation theory in r²SCAN is 11.8, the mean of the principal values 11.7, 11.7 and 12.0.", "Band gap in DD-r²SCANH, with spin–orbit coupling: 0.77 eV, direct, at Γ. Without the coupling the band gap is 0.82 eV."]}, "run_times": {"this_calculation": ["r²SCAN DFPT permittivity and Born charges with their ground state (8 atoms, 245 k-points, further k-points of its own for the field's response): 51 s on 16 vCPUs (AMD EPYC).", "r²SCAN-based global hybrid single point, 2 runs (8 atoms, 5×5×5 k-mesh): 35 to 94 s each on 16 vCPUs.", "r²SCAN-based global hybrid single point with band energies (8 atoms, 5×5×5 k-mesh, bands at 1 k-point): 45 s on 16 vCPUs (AMD EPYC).", "r²SCAN+SOC single point with band energies (8 atoms, 75 k-points, with a search for the band edges over many further k-points): 12 s on 16 vCPUs (AMD EPYC).", "r²SCAN-based global hybrid+SOC single point (8 atoms, 5×5×5 k-mesh): 4.4 min on 16 vCPUs (AMD EPYC).", "Together these used 2.2 vCPU-hours."]}}